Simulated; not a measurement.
{"series": "XPS lines: Si on the C site of 4H-SiC in a stack of SiO₂ on 4H-SiC(11-20), by its depth at interface 2, 4H-SiC(11-20) under SiO₂", "what_changes": "its depth. The atom with the hole differs too, as each member says", "about": "These values are gathered from the members' own records, and the series may have further members that aren't given here. A pair of members is compared in the methods that have both. The methods disagree on it if two put it in opposite orders, each by more than any stated margin, and it's otherwise too close to tell if one is within that margin. Signs are counted likewise. A percentage is null where the mean size is within the margin. Agreement between methods doesn't show that they're right.", "quantities": [{"quantity": "the change that the defect makes in an atom's Si 2p binding energy, in eV, with the defect in charge +2", "methods_and_checks": ["XPS binding energies by ΔSCF in VASP 6.6.1, with plane waves to 420 eV and PAW potentials, in the screened hybrid HSE06, the meta-GGA r²SCAN and the GGA PBEsol, each self-consistent. A binding energy is the total energy with one core electron taken from one atom, less the ground state's, with the atoms held. The valence electrons relax about the hole. The hole is spherical and has no spin, and the other core electrons are frozen, so there are no multiplets, spin–orbit splittings, satellites or widths. The structures were relaxed beforehand in our DFT code's HSE06. The runs have the one k-point (¼, ¼, ¼). The electron leaves the cell, and the hole's periodic images are removed by this study's own solution of Komsa and Pasquarello's model, with the layers' calculated optical permittivities. That leaves a lone hole at its nearest interface, with the thick layer on each side going on for ever, and with any layer of under 8.5 Å between them as it is. No layer has free carriers. The defect has the lowest form that a search found near its site, from starts that were built by rule or proposed by learned potentials. It's named as it was built, and its bonds show what it became. Only a few of the added and near atoms have a hole. Most near ones were picked for a bond to an added atom or for the largest change of their potential in our DFT code, so they aren't typical. Each charge has the spin that a search for lower electronic states found in our DFT code, and keeps it with the hole. Of the charges that stayed at the defect, those given are up to three that HSE06 has lowest as the Fermi level crosses the gap of 4H-SiC, with the one at its top, and the neutral one of a bare O vacancy. None under −4 was tried, and those over +4 only for some impurities and added protons. The defect's own images are removed by that model too, with static permittivities, and its cell is lined up with the clean stack at the far atoms. Each binding energy is calculated as a difference from the same line in a gas, and put on an absolute scale by the measured Si 2p at 107.3 eV in SiH₄ (as given in Ozaki, arXiv:1607.05544, 2016). A shift uses no measured value. The valence edge of 4H-SiC is its bulk's, at the layer's middle in the clean stack, in each functional's own bands, and a crystal's includes spin–orbit coupling. Its distance from this cell's last filled level is our DFT code's, with r²SCAN's for PBEsol. A measurement from the Fermi level is higher by that level's height over the edge. Against measurements, this study's HSE06 values (r²SCAN's at metals) were off on average by 0.32 eV (28.4%) in 55 shifts of atoms at interfaces or defects (with the right sign in 50 of the 51 of 0.3 eV or more), 0.33 eV (12.1%) in 16 shifts between layers (with the right sign in 16 of the 16 of 0.3 eV or more) and 0.42 eV (42% of a typical shift of 1 eV) in 38 lines counted from another element's or from a metal's Fermi level. Our marks are 25% with nine right signs in ten for each of the first two groups, and 0.5 eV for the third. By those, the first misses. Without GeO₂'s values, whose miss led us to change Ge's PAW file, the first group was 0.29 eV (26.6%) off, and the first misses. 49 more measured values have no calculated one. A measured peak's assignment to a bonding is itself often inferred, and some were measured on another shell, as Ga's and Ge's 3d. Of the shifts in the first two groups, Si's 36 were 0.20 eV (10.8%) off. As a test of the frozen core, HSE06's shifts between gas molecules were set against all-electron ΔSCF in PySCF: Si 2p was, on average over 5 shifts, 0.26 eV (12%) too large. Each value is one atom's, in one small model, and atoms of one bonding differ by a few tenths of an eV in a glass. The core is frozen but for the hole."], "members": [{"member": "Si in place of C (an antisite) (built at C32), 0.3 Å into the 4H-SiC from interface 2: Si15, 2.6 Å from the defect's centre, with bonds to two O, one C and one Si", "note": "With the defect in charge +2, Si15 lies 2.7 Å from its own site in the clean stack; O214 lies 2.3 Å from its own site in the clean stack; Si248 lies 2.5 Å from the site of C32, on which it was put; 8 bonds beyond the defect's own atoms have formed or broken, so the changes include a rearrangement of the stack. Going by the potential at this atom in our DFT code's HSE06, a cell of twice the area would add +0.11 eV to its line.", "HSE06": 1.75, "r²SCAN": 1.65, "PBEsol": 1.55}, {"member": "Si in place of C (an antisite) (built at C38), 2.6 Å into the 4H-SiC from interface 2: Si19, 3.0 Å from the defect's centre, with bonds to three O and one C", "note": "With the defect in charge +2, Si19 lies 2.6 Å from its own site in the clean stack; Si248 lies 1.6 Å from the site of C38, on which it was put; 6 bonds beyond the defect's own atoms have formed or broken, so the changes include a rearrangement of the stack.", "HSE06": 3.62, "r²SCAN": 3.62, "PBEsol": 3.32}], "agreement": {"margin": 0.1, "all methods": {"on_each_member's_sign": {"agree": 2, "disagree": 0}, "on_each_pair's_order": {"agree": 1, "disagree": 0}}, "r²SCAN against HSE06": {"on_each_member's_sign": {"agree": 2, "disagree": 0}, "on_each_pair's_order": {"agree": 1, "disagree": 0}, "mean_difference": -0.05, "mean_absolute_difference_as_percent_of_the_mean_size": 1.9, "mean_absolute_difference_in_changes_between_members_as_percent_of_their_mean_size": 5.3}, "PBEsol against HSE06": {"on_each_member's_sign": {"agree": 2, "disagree": 0}, "on_each_pair's_order": {"agree": 1, "disagree": 0}, "mean_difference": -0.25, "mean_absolute_difference_as_percent_of_the_mean_size": 9.3, "mean_absolute_difference_in_changes_between_members_as_percent_of_their_mean_size": 5.3}}}, {"quantity": "the added atom's Si 2p binding energy from the valence edge of 4H-SiC, in eV, with the defect in charge +2", "methods_and_checks": ["XPS binding energies by ΔSCF in VASP 6.6.1, with plane waves to 420 eV and PAW potentials, in the screened hybrid HSE06, the meta-GGA r²SCAN and the GGA PBEsol, each self-consistent. A binding energy is the total energy with one core electron taken from one atom, less the ground state's, with the atoms held. The valence electrons relax about the hole. The hole is spherical and has no spin, and the other core electrons are frozen, so there are no multiplets, spin–orbit splittings, satellites or widths. The structures were relaxed beforehand in our DFT code's HSE06. The runs have the one k-point (¼, ¼, ¼). The electron leaves the cell, and the hole's periodic images are removed by this study's own solution of Komsa and Pasquarello's model, with the layers' calculated optical permittivities. That leaves a lone hole at its nearest interface, with the thick layer on each side going on for ever, and with any layer of under 8.5 Å between them as it is. No layer has free carriers. The defect has the lowest form that a search found near its site, from starts that were built by rule or proposed by learned potentials. It's named as it was built, and its bonds show what it became. Only a few of the added and near atoms have a hole. Most near ones were picked for a bond to an added atom or for the largest change of their potential in our DFT code, so they aren't typical. Each charge has the spin that a search for lower electronic states found in our DFT code, and keeps it with the hole. Of the charges that stayed at the defect, those given are up to three that HSE06 has lowest as the Fermi level crosses the gap of 4H-SiC, with the one at its top, and the neutral one of a bare O vacancy. None under −4 was tried, and those over +4 only for some impurities and added protons. The defect's own images are removed by that model too, with static permittivities, and its cell is lined up with the clean stack at the far atoms. Each binding energy is calculated as a difference from the same line in a gas, and put on an absolute scale by the measured Si 2p at 107.3 eV in SiH₄ (as given in Ozaki, arXiv:1607.05544, 2016). A shift uses no measured value. The valence edge of 4H-SiC is its bulk's, at the layer's middle in the clean stack, in each functional's own bands, and a crystal's includes spin–orbit coupling. Its distance from this cell's last filled level is our DFT code's, with r²SCAN's for PBEsol. A measurement from the Fermi level is higher by that level's height over the edge. Against measurements, this study's HSE06 values (r²SCAN's at metals) were off on average by 0.32 eV (28.4%) in 55 shifts of atoms at interfaces or defects (with the right sign in 50 of the 51 of 0.3 eV or more), 0.33 eV (12.1%) in 16 shifts between layers (with the right sign in 16 of the 16 of 0.3 eV or more) and 0.42 eV (42% of a typical shift of 1 eV) in 38 lines counted from another element's or from a metal's Fermi level. Our marks are 25% with nine right signs in ten for each of the first two groups, and 0.5 eV for the third. By those, the first misses. Without GeO₂'s values, whose miss led us to change Ge's PAW file, the first group was 0.29 eV (26.6%) off, and the first misses. 49 more measured values have no calculated one. A measured peak's assignment to a bonding is itself often inferred, and some were measured on another shell, as Ga's and Ge's 3d. Of the shifts in the first two groups, Si's 36 were 0.20 eV (10.8%) off. As a test of the frozen core, HSE06's shifts between gas molecules were set against all-electron ΔSCF in PySCF: Si 2p was, on average over 5 shifts, 0.26 eV (12%) too large. Each value is one atom's, in one small model, and atoms of one bonding differ by a few tenths of an eV in a glass. The core is frozen but for the hole."], "members": [{"member": "Si in place of C (an antisite) (built at C32), 0.3 Å into the 4H-SiC from interface 2: Si248, added, with bonds to two C and two O", "note": "With the defect in charge +2, Si15 lies 2.7 Å from its own site in the clean stack; O214 lies 2.3 Å from its own site in the clean stack; Si248 lies 2.5 Å from the site of C32, on which it was put; 8 bonds beyond the defect's own atoms have formed or broken, so the changes include a rearrangement of the stack.", "HSE06": 100.91, "r²SCAN": 101.29, "PBEsol": 101.35}, {"member": "Si in place of C (an antisite) (built at C38), 2.6 Å into the 4H-SiC from interface 2: Si248, added, with bonds to three C and one Si", "note": "With the defect in charge +2, Si19 lies 2.6 Å from its own site in the clean stack; Si248 lies 1.6 Å from the site of C38, on which it was put; 6 bonds beyond the defect's own atoms have formed or broken, so the changes include a rearrangement of the stack.", "HSE06": 99.94, "r²SCAN": 100.25, "PBEsol": 100.44}], "agreement": {"margin": 0.1, "all methods": {"on_each_member's_sign": {"agree": 2, "disagree": 0}, "on_each_pair's_order": {"agree": 1, "disagree": 0}}, "r²SCAN against HSE06": {"on_each_member's_sign": {"agree": 2, "disagree": 0}, "on_each_pair's_order": {"agree": 1, "disagree": 0}, "mean_difference": 0.345, "mean_absolute_difference_as_percent_of_the_mean_size": 0.3, "mean_absolute_difference_in_changes_between_members_as_percent_of_their_mean_size": 7.2}, "PBEsol against HSE06": {"on_each_member's_sign": {"agree": 2, "disagree": 0}, "on_each_pair's_order": {"agree": 1, "disagree": 0}, "mean_difference": 0.47, "mean_absolute_difference_as_percent_of_the_mean_size": 0.5, "mean_absolute_difference_in_changes_between_members_as_percent_of_their_mean_size": 6.2}}}, {"quantity": "the change that the defect makes in an atom's Si 2p binding energy, in eV, with the defect in charge 0", "methods_and_checks": ["XPS binding energies by ΔSCF in VASP 6.6.1, with plane waves to 420 eV and PAW potentials, in the screened hybrid HSE06, the meta-GGA r²SCAN and the GGA PBEsol, each self-consistent. A binding energy is the total energy with one core electron taken from one atom, less the ground state's, with the atoms held. The valence electrons relax about the hole. The hole is spherical and has no spin, and the other core electrons are frozen, so there are no multiplets, spin–orbit splittings, satellites or widths. The structures were relaxed beforehand in our DFT code's HSE06. The runs have the one k-point (¼, ¼, ¼). The electron leaves the cell, and the hole's periodic images are removed by this study's own solution of Komsa and Pasquarello's model, with the layers' calculated optical permittivities. That leaves a lone hole at its nearest interface, with the thick layer on each side going on for ever, and with any layer of under 8.5 Å between them as it is. No layer has free carriers. The defect has the lowest form that a search found near its site, from starts that were built by rule or proposed by learned potentials. It's named as it was built, and its bonds show what it became. Only a few of the added and near atoms have a hole. Most near ones were picked for a bond to an added atom or for the largest change of their potential in our DFT code, so they aren't typical. Each charge has the spin that a search for lower electronic states found in our DFT code, and keeps it with the hole. Of the charges that stayed at the defect, those given are up to three that HSE06 has lowest as the Fermi level crosses the gap of 4H-SiC, with the one at its top, and the neutral one of a bare O vacancy. None under −4 was tried, and those over +4 only for some impurities and added protons. The defect's own images are removed by that model too, with static permittivities, and its cell is lined up with the clean stack at the far atoms. Each binding energy is calculated as a difference from the same line in a gas, and put on an absolute scale by the measured Si 2p at 107.3 eV in SiH₄ (as given in Ozaki, arXiv:1607.05544, 2016). A shift uses no measured value. The valence edge of 4H-SiC is its bulk's, at the layer's middle in the clean stack, in each functional's own bands, and a crystal's includes spin–orbit coupling. Its distance from this cell's last filled level is our DFT code's, with r²SCAN's for PBEsol. A measurement from the Fermi level is higher by that level's height over the edge. Against measurements, this study's HSE06 values (r²SCAN's at metals) were off on average by 0.32 eV (28.4%) in 55 shifts of atoms at interfaces or defects (with the right sign in 50 of the 51 of 0.3 eV or more), 0.33 eV (12.1%) in 16 shifts between layers (with the right sign in 16 of the 16 of 0.3 eV or more) and 0.42 eV (42% of a typical shift of 1 eV) in 38 lines counted from another element's or from a metal's Fermi level. Our marks are 25% with nine right signs in ten for each of the first two groups, and 0.5 eV for the third. By those, the first misses. Without GeO₂'s values, whose miss led us to change Ge's PAW file, the first group was 0.29 eV (26.6%) off, and the first misses. 49 more measured values have no calculated one. A measured peak's assignment to a bonding is itself often inferred, and some were measured on another shell, as Ga's and Ge's 3d. Of the shifts in the first two groups, Si's 36 were 0.20 eV (10.8%) off. As a test of the frozen core, HSE06's shifts between gas molecules were set against all-electron ΔSCF in PySCF: Si 2p was, on average over 5 shifts, 0.26 eV (12%) too large. Each value is one atom's, in one small model, and atoms of one bonding differ by a few tenths of an eV in a glass. The core is frozen but for the hole."], "members": [{"member": "Si in place of C (an antisite) (built at C32), 2.0 Å into the 4H-SiC from interface 2: Si15, 2.6 Å from the defect's centre, with bonds to two C and two O", "HSE06": 0.15, "r²SCAN": 0.16, "PBEsol": 0.11}, {"member": "Si in place of C (an antisite) (built at C38), 3.7 Å into the 4H-SiC from interface 2: Si19, bonded to the added Si, with bonds to three C and one Si", "HSE06": -0.69, "r²SCAN": -0.7, "PBEsol": -0.63}, {"member": "Si in place of C (an antisite) (built at C70), 6.8 Å into the 4H-SiC from interface 2: Si71, bonded to the added Si, with bonds to three C and one Si", "HSE06": -0.72, "r²SCAN": -0.74, "PBEsol": -0.66}], "agreement": {"margin": 0.1, "all methods": {"on_each_member's_sign": {"agree": 3, "disagree": 0}, "on_each_pair's_order": {"agree": 2, "disagree": 0, "too_close_to_tell": 1}}, "r²SCAN against HSE06": {"on_each_member's_sign": {"agree": 3, "disagree": 0}, "on_each_pair's_order": {"agree": 2, "disagree": 0, "too_close_to_tell": 1}, "mean_difference": -0.00667, "mean_absolute_difference_as_percent_of_the_mean_size": 2.6, "mean_absolute_difference_in_changes_between_members_as_percent_of_their_mean_size": 3.4}, "PBEsol against HSE06": {"on_each_member's_sign": {"agree": 3, "disagree": 0}, "on_each_pair's_order": {"agree": 2, "disagree": 0, "too_close_to_tell": 1}, "mean_difference": 0.0267, "mean_absolute_difference_as_percent_of_the_mean_size": 10.3, "mean_absolute_difference_in_changes_between_members_as_percent_of_their_mean_size": 11.5}}}, {"quantity": "the added atom's Si 2p binding energy from the valence edge of 4H-SiC, in eV, with the defect in charge 0", "methods_and_checks": ["XPS binding energies by ΔSCF in VASP 6.6.1, with plane waves to 420 eV and PAW potentials, in the screened hybrid HSE06, the meta-GGA r²SCAN and the GGA PBEsol, each self-consistent. A binding energy is the total energy with one core electron taken from one atom, less the ground state's, with the atoms held. The valence electrons relax about the hole. The hole is spherical and has no spin, and the other core electrons are frozen, so there are no multiplets, spin–orbit splittings, satellites or widths. The structures were relaxed beforehand in our DFT code's HSE06. The runs have the one k-point (¼, ¼, ¼). The electron leaves the cell, and the hole's periodic images are removed by this study's own solution of Komsa and Pasquarello's model, with the layers' calculated optical permittivities. That leaves a lone hole at its nearest interface, with the thick layer on each side going on for ever, and with any layer of under 8.5 Å between them as it is. No layer has free carriers. The defect has the lowest form that a search found near its site, from starts that were built by rule or proposed by learned potentials. It's named as it was built, and its bonds show what it became. Only a few of the added and near atoms have a hole. Most near ones were picked for a bond to an added atom or for the largest change of their potential in our DFT code, so they aren't typical. Each charge has the spin that a search for lower electronic states found in our DFT code, and keeps it with the hole. Of the charges that stayed at the defect, those given are up to three that HSE06 has lowest as the Fermi level crosses the gap of 4H-SiC, with the one at its top, and the neutral one of a bare O vacancy. None under −4 was tried, and those over +4 only for some impurities and added protons. The defect's own images are removed by that model too, with static permittivities, and its cell is lined up with the clean stack at the far atoms. Each binding energy is calculated as a difference from the same line in a gas, and put on an absolute scale by the measured Si 2p at 107.3 eV in SiH₄ (as given in Ozaki, arXiv:1607.05544, 2016). A shift uses no measured value. The valence edge of 4H-SiC is its bulk's, at the layer's middle in the clean stack, in each functional's own bands, and a crystal's includes spin–orbit coupling. Its distance from this cell's last filled level is our DFT code's, with r²SCAN's for PBEsol. A measurement from the Fermi level is higher by that level's height over the edge. Against measurements, this study's HSE06 values (r²SCAN's at metals) were off on average by 0.32 eV (28.4%) in 55 shifts of atoms at interfaces or defects (with the right sign in 50 of the 51 of 0.3 eV or more), 0.33 eV (12.1%) in 16 shifts between layers (with the right sign in 16 of the 16 of 0.3 eV or more) and 0.42 eV (42% of a typical shift of 1 eV) in 38 lines counted from another element's or from a metal's Fermi level. Our marks are 25% with nine right signs in ten for each of the first two groups, and 0.5 eV for the third. By those, the first misses. Without GeO₂'s values, whose miss led us to change Ge's PAW file, the first group was 0.29 eV (26.6%) off, and the first misses. 49 more measured values have no calculated one. A measured peak's assignment to a bonding is itself often inferred, and some were measured on another shell, as Ga's and Ge's 3d. Of the shifts in the first two groups, Si's 36 were 0.20 eV (10.8%) off. As a test of the frozen core, HSE06's shifts between gas molecules were set against all-electron ΔSCF in PySCF: Si 2p was, on average over 5 shifts, 0.26 eV (12%) too large. Each value is one atom's, in one small model, and atoms of one bonding differ by a few tenths of an eV in a glass. The core is frozen but for the hole."], "members": [{"member": "Si in place of C (an antisite) (built at C32), 2.0 Å into the 4H-SiC from interface 2: Si248, added, with bonds to three Si and one C", "HSE06": 97.48, "r²SCAN": 97.8, "PBEsol": 98.21}, {"member": "Si in place of C (an antisite) (built at C38), 3.7 Å into the 4H-SiC from interface 2: Si248, added, with bonds to four Si", "HSE06": 96.24, "r²SCAN": 96.57, "PBEsol": 97.06}, {"member": "Si in place of C (an antisite) (built at C70), 6.8 Å into the 4H-SiC from interface 2: Si248, added, with bonds to four Si", "HSE06": 96.14, "r²SCAN": 96.48, "PBEsol": 96.98}], "agreement": {"margin": 0.1, "all methods": {"on_each_member's_sign": {"agree": 3, "disagree": 0}, "on_each_pair's_order": {"agree": 2, "disagree": 0, "too_close_to_tell": 1}}, "r²SCAN against HSE06": {"on_each_member's_sign": {"agree": 3, "disagree": 0}, "on_each_pair's_order": {"agree": 2, "disagree": 0, "too_close_to_tell": 1}, "mean_difference": 0.33, "mean_absolute_difference_as_percent_of_the_mean_size": 0.3, "mean_absolute_difference_in_changes_between_members_as_percent_of_their_mean_size": 1.5}, "PBEsol against HSE06": {"on_each_member's_sign": {"agree": 3, "disagree": 0}, "on_each_pair's_order": {"agree": 2, "disagree": 0, "too_close_to_tell": 1}, "mean_difference": 0.797, "mean_absolute_difference_as_percent_of_the_mean_size": 0.8, "mean_absolute_difference_in_changes_between_members_as_percent_of_their_mean_size": 8.2}}}, {"quantity": "the change that the defect makes in an atom's C 1s binding energy, in eV, with the defect in charge 0", "methods_and_checks": ["XPS binding energies by ΔSCF in VASP 6.6.1, with plane waves to 420 eV and PAW potentials, in the screened hybrid HSE06, the meta-GGA r²SCAN and the GGA PBEsol, each self-consistent. A binding energy is the total energy with one core electron taken from one atom, less the ground state's, with the atoms held. The valence electrons relax about the hole. The hole is spherical and has no spin, and the other core electrons are frozen, so there are no multiplets, spin–orbit splittings, satellites or widths. The structures were relaxed beforehand in our DFT code's HSE06. The runs have the one k-point (¼, ¼, ¼). The electron leaves the cell, and the hole's periodic images are removed by this study's own solution of Komsa and Pasquarello's model, with the layers' calculated optical permittivities. That leaves a lone hole at its nearest interface, with the thick layer on each side going on for ever, and with any layer of under 8.5 Å between them as it is. No layer has free carriers. The defect has the lowest form that a search found near its site, from starts that were built by rule or proposed by learned potentials. It's named as it was built, and its bonds show what it became. Only a few of the added and near atoms have a hole. Most near ones were picked for a bond to an added atom or for the largest change of their potential in our DFT code, so they aren't typical. Each charge has the spin that a search for lower electronic states found in our DFT code, and keeps it with the hole. Of the charges that stayed at the defect, those given are up to three that HSE06 has lowest as the Fermi level crosses the gap of 4H-SiC, with the one at its top, and the neutral one of a bare O vacancy. None under −4 was tried, and those over +4 only for some impurities and added protons. The defect's own images are removed by that model too, with static permittivities, and its cell is lined up with the clean stack at the far atoms. Each binding energy is calculated as a difference from the same line in a gas, and put on an absolute scale by the measured C 1s at 290.91 eV in CH₄ (as given in Huang, J. Chem. Theory Comput., 20, 7990, 2024). A shift uses no measured value. The valence edge of 4H-SiC is its bulk's, at the layer's middle in the clean stack, in each functional's own bands, and a crystal's includes spin–orbit coupling. Its distance from this cell's last filled level is our DFT code's, with r²SCAN's for PBEsol. A measurement from the Fermi level is higher by that level's height over the edge. Against measurements, this study's HSE06 values (r²SCAN's at metals) were off on average by 0.32 eV (28.4%) in 55 shifts of atoms at interfaces or defects (with the right sign in 50 of the 51 of 0.3 eV or more), 0.33 eV (12.1%) in 16 shifts between layers (with the right sign in 16 of the 16 of 0.3 eV or more) and 0.42 eV (42% of a typical shift of 1 eV) in 38 lines counted from another element's or from a metal's Fermi level. Our marks are 25% with nine right signs in ten for each of the first two groups, and 0.5 eV for the third. By those, the first misses. Without GeO₂'s values, whose miss led us to change Ge's PAW file, the first group was 0.29 eV (26.6%) off, and the first misses. 49 more measured values have no calculated one. A measured peak's assignment to a bonding is itself often inferred, and some were measured on another shell, as Ga's and Ge's 3d. As a test of the frozen core, HSE06's shifts between gas molecules were set against all-electron ΔSCF in PySCF: C 1s was, on average over 6 shifts, 0.09 eV (2%) off, mostly too large. Each value is one atom's, in one small model, and atoms of one bonding differ by a few tenths of an eV in a glass. The core is frozen but for the hole."], "members": [{"member": "Si in place of C (an antisite) (built at C38), 3.7 Å into the 4H-SiC from interface 2: C20, 3.1 Å from the defect's centre, with bonds to four Si", "HSE06": -0.03, "r²SCAN": -0.03, "PBEsol": -0.03}, {"member": "Si in place of C (an antisite) (built at C70), 6.8 Å into the 4H-SiC from interface 2: C90, 3.2 Å from the defect's centre, with bonds to four Si", "HSE06": -0.04, "r²SCAN": -0.04, "PBEsol": -0.03}], "agreement": {"margin": 0.1, "all methods": {"on_each_member's_sign": {"agree": 0, "disagree": 0, "too_close_to_tell": 2}, "on_each_pair's_order": {"agree": 0, "disagree": 0, "too_close_to_tell": 1}}, "r²SCAN against HSE06": {"on_each_member's_sign": {"agree": 0, "disagree": 0, "too_close_to_tell": 2}, "on_each_pair's_order": {"agree": 0, "disagree": 0, "too_close_to_tell": 1}, "mean_difference": 0.0, "mean_absolute_difference_as_percent_of_the_mean_size": null, "mean_absolute_difference_in_changes_between_members_as_percent_of_their_mean_size": null}, "PBEsol against HSE06": {"on_each_member's_sign": {"agree": 0, "disagree": 0, "too_close_to_tell": 2}, "on_each_pair's_order": {"agree": 0, "disagree": 0, "too_close_to_tell": 1}, "mean_difference": 0.005, "mean_absolute_difference_as_percent_of_the_mean_size": null, "mean_absolute_difference_in_changes_between_members_as_percent_of_their_mean_size": null}}}]}